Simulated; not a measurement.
{"formula": "Rb2(O2)Br", "space_group": "C2/m", "property": "relaxed structure and formation energy", "method": {"name": "r²SCAN+rVV10", "program": "dft"}, "notes": ["A learned potential took the relaxation's first steps, and DFT finished it. No distortion of lower symmetry was looked for, except any that an order of spins or orbitals brings, so the crystal may be unstable against one.", "The hull is built from a list of measured and predicted phases of these elements, in the same method. Most of those were relaxed by a learned potential and then loosely by DFT, which in a few left the potential's cell as it was.", "The formation energy is relative to bcc Rb, solid Br₂ and O₂ molecules.", "Our list of phases has no other structure of this formula, so none was compared.", "Its gap is called direct or indirect in the zone of the magnetic cell, which is twice as large as the crystal's primitive cell and folds its bands.", "Where the moments lie on non-metals, the gap in r²SCAN+rVV10 can be far narrower than a hybrid functional's.", "r²SCAN+rVV10 can choose the wrong magnetic order, or give one to a crystal that really has none."], "caution": "Some of these results are doubtful; see the notes after them.", "structure": {"cell": {"a": 7.525, "b": 4.825, "c": 7.742, "beta": 96.84}, "sites": [["Rb", "4i", 0.3213, 0, 0.7251], ["Br", "2a", 0, 0, 0], ["O", "4h", 0, 0.138, 0.5]], "relaxed_in": "r²SCAN+rVV10", "before_relaxation": {"source": "a calculated one from the Alexandria database", "space_group": "C2/m", "cell": {"a": 7.77, "b": 4.957, "c": 7.932, "beta": 97.3}, "sites": [["Rb", "4i", 0.3176, 0, 0.7277], ["Br", "2a", 0, 0, 0], ["O", "4h", 0, 0.1367, 0.5]]}}, "values": {"formation_energy_eV_per_atom": -1.364, "energy_above_hull_meV_per_atom": 25, "cohesive_energy_eV_per_atom": 3.13, "band_gap_eV": 1.0, "gap_is_direct": true, "least_direct_gap_eV": 1.0, "density_g_per_cm3": 3.37, "volume_Å3_per_atom": 27.91, "magnetic_order": "antiferromagnetic", "kind_of_order_is_decided_in_this_method": false, "net_moment_μB_per_formula_unit": 0.0, "dimensions_of_bonding": 3, "is_polar": false, "nearest_neighbours_Å": {"O–O": 1.33, "Rb–O": 2.88, "Rb–Br": 3.39}, "neighbours": {"Rb": "4 O (2 at 2.88 and 2 at 2.91 Å) and 3 Br (2 at 3.39 and 1 at 3.41 Å)", "Br": "6 Rb (4 at 3.39 and 2 at 3.41 Å)", "O": "1 O at 1.33 Å and 4 Rb (2 at 2.88 and 2 at 2.91 Å)"}, "lowest_mixture_of_other_formulas": [{"formula": "RbO2", "space_group": "Immm", "share_of_atoms": 0.6, "formation_energy_eV_per_atom": -0.992, "structure_is_by_analogy": true}, {"formula": "RbBr", "space_group": "Pm-3m", "share_of_atoms": 0.4, "formation_energy_eV_per_atom": -1.985, "structure_is_from": "the Materials Project"}], "energy_above_that_mixture_meV_per_atom": 25}, "notes_on_the_results": {"notes": ["The lowest orders that were compared lie within 1 meV per magnetic atom of each other, so in this method the crystal would order only below about 10 K, if at all, unless other pairs of spins couple more strongly.", "The RbBr in the mixture lies 3 meV per atom below its usual form, which is in space group Fm-3m (COD 9009737).", "The relaxed crystal is itself among the listed phases, one from Alexandria.", "The magnetic order is undecided, since the lowest states are too close to rank with confidence.", "The gap depends on the order: in r²SCAN+rVV10 and on the same k-points, another state, with a net moment of 1.0 μB per formula unit, has a gap that is 0.21 eV narrower."], "on_the_method": {"known_error": "On compounds with a large volume per atom in our tests, it missed measured formation enthalpies by 0.06 eV per atom and volumes by 1.7% on average. Its competing phases and elements may have used any of our builds. Put on one zero, their energies agreed within 0.13 meV per atom in nine of ten, but about one magnetic run in fifty ended in another state."}}, "run_times": {"relaxation_and_ground_state": ["The learned potential PET-MAD, first guess at the structure, which DFT may not use (5 atoms): 16 s on 4 vCPUs (AMD EPYC).", "r²SCAN+rVV10 single point, 10 runs: from 8 s (5 atoms, 96 k-points, light settings) to 20 s (10 atoms, 48 k-points, spin-polarised, light settings) on 4 vCPUs (Intel Xeon), summing to 2.3 min.", "r²SCAN+rVV10 single point, 4 runs (spin-polarised): from 7 s (10 atoms, 64 k-points, light settings) to 16 s (5 atoms, 288 k-points) on 16 vCPUs (Intel Xeon), summing to 39 s.", "r²SCAN+rVV10 relaxation (5 atoms, 128 k-points, spin-polarised, 6 steps): 9 s on 16 vCPUs (Intel Xeon).", "r²SCAN+rVV10 single point with band energies, 2 runs (10 atoms, 144 k-points, spin-polarised): 9 s (bands at 20 k-points) and 18 s (bands at 142 k-points) on 16 vCPUs (Intel Xeon).", "Together these used 30 vCPU-minutes."]}}